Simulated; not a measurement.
{"formula": "LuCuO2", "space_group": "P6_3/mmc", "property": "lattice thermal conductivity", "of": {"temperature_K": 600}, "method": {"name": "the phonons' Boltzmann equation with three-phonon, four-phonon and isotope scattering, and wave-like tunnelling between branches, on forces from r²SCAN", "program": "Our DFT code, phono3py 4.13 and FourPhonon 1.3, with our own scripts for the force constants", "known_error": "In our test of r²SCAN near 300 K on 44 crystals that are bonded in three dimensions, it lay typically 13% above single crystals' measured values and 50% above polycrystals', and one in ten was off by a factor of 2."}, "notes": ["The crystal is taken as perfectly ordered, and any mixing of its elements on one kind of site, as in a solid solution, would usually lower the conductivity, and greatly if their masses differ widely.", "The conductivity is a mean over directions, for the perfect lattice as it is at 0 K, whether or not that survives to this temperature.", "The force constants were fitted to the forces in 78 randomly displaced supercells, with Born charges found by perturbation theory in our DFT code with r²SCAN.", "The strongest bonds set the cubic forces' share, which says little of a loosely held atom.", "The carriers' medians are weighted by the heat that each mode carries, and that of the free path needn't be the product of the other two. These medians follow whichever modes still carry the heat, so more scattering can raise them.", "Branches are counted from the lowest at each wavevector.", "The phonons' mesh has 1,445 wavevectors, and a listed mode's share of the heat is that of all its equivalent wavevectors together. The modes nearest Γ also stand for the longer waves that the mesh misses, so their shares, and those of the lowest frequencies, depend on the mesh. The four-phonon rates are sampled at random, so the lifetime and share of a mode that is scattered mostly that way can be far off.", "Tunnelling between branches is in the conductivity, and is left out of the shares of the heat and of the medians.", "The grains' walls are taken to scatter every phonon. The values by axis within one grain have the bulk crystal's tunnelling.", "Wavevectors q are in the reciprocal axes of the conventional cell.", "The remaining notes are on the crystal's structure and ground state.", "r²SCAN binds monovalent Cu in oxides too weakly against divalent Cu and the metal, by about 0.1 eV for each Cu atom in our test against measurement. So it makes Cu₂O unstable against CuO and Cu, though the real one is stable.", "r²SCAN puts Cu's and Ag's filled d levels too high, so such a compound's gap is typically 0.8 to 1.5 eV too narrow, and can close."], "caution": "Some of these results are doubtful; see the notes after them.", "values": {"conductivity_W_per_m_K": 8.8, "conductivity_by_axis_W_per_m_K": {"a": 8.5, "b": 8.5, "c": 9.5}, "isotopically_pure_conductivity_W_per_m_K": 8.8, "conductivity_in_100_nm_grains_W_per_m_K": 5.2, "conductivity_by_axis_within_one_100_nm_grain_W_per_m_K": {"a": 5.1, "b": 5.1, "c": 5.3}, "frequency_below_which_heat_is_carried_in_100_nm_grains_cm-1": {"50%": 63, "90%": 165}, "percent_of_heat_by_the_lowest_three_branches_in_100_nm_grains": 47, "lattice_thermal_diffusivity_mm2_per_s": 3.3, "isochoric_heat_capacity_MJ_per_m3_K": 2.7, "heat_carriers": {"median_free_path_nm": 70, "median_speed_km_per_s": 2.8, "median_lifetime_ps": 21, "percent_of_heat_capacity_that_carries_half_the_heat": 0.79}, "frequency_below_which_heat_is_carried_cm-1": {"50%": 47, "90%": 131}, "percent_of_heat_by_frequency_cm-1": {"0 to 20": 8, "20 to 40": 31, "40 to 60": 22, "60 to 80": 17, "80 to 100": 7, "100 to 120": 3, "120 to 140": 3, "140 to 160": 2, "160 to 180": 1, "over 180": 5}, "percent_of_heat_by_branch": {"1": 22, "2": 20, "3": 13, "4": 13, "5": 18, "6": 1, "7 to 24": 14}, "modes_that_carry_the_most_heat": [{"branch": 5, "at": "q = (1/17, 0, 1/5)", "equivalent_wavevectors": 12, "frequency_cm-1": 44, "speed_km_per_s": 5.0, "lifetime_ps": 37, "percent_of_heat": 5.1}, {"branch": 2, "at": "q = (1/17, 0, 1/5)", "equivalent_wavevectors": 12, "frequency_cm-1": 27, "speed_km_per_s": 3.0, "lifetime_ps": 80, "percent_of_heat": 3.9}, {"branch": 3, "at": "q = (1/17, 0, 0)", "equivalent_wavevectors": 6, "frequency_cm-1": 33, "speed_km_per_s": 4.8, "lifetime_ps": 45, "percent_of_heat": 3.3}, {"branch": 2, "at": "q = (1/17, 0, 0)", "equivalent_wavevectors": 6, "frequency_cm-1": 19, "speed_km_per_s": 2.8, "lifetime_ps": 130, "percent_of_heat": 3.3}, {"branch": 1, "at": "q = (1/17, 0, 1/5)", "equivalent_wavevectors": 12, "frequency_cm-1": 21, "speed_km_per_s": 2.7, "lifetime_ps": 86, "percent_of_heat": 3.3}, {"branch": 5, "at": "q = (0, 0, 1/5)", "equivalent_wavevectors": 2, "frequency_cm-1": 38, "speed_km_per_s": 6.3, "lifetime_ps": 81, "percent_of_heat": 3.3}, {"branch": 1, "at": "q = (1/17, 1/17, 1/5)", "equivalent_wavevectors": 12, "frequency_cm-1": 34, "speed_km_per_s": 3.7, "lifetime_ps": 47, "percent_of_heat": 2.9}, {"branch": 1, "at": "q = (1/17, 0, 0)", "equivalent_wavevectors": 6, "frequency_cm-1": 10, "speed_km_per_s": 1.5, "lifetime_ps": 330, "percent_of_heat": 2.2}], "heat_capacity_weighted_anharmonic_linewidth_percent_of_frequency": 3.7, "cubic_forces_at_classical_thermal_displacements_percent_of_harmonic": 27, "four_phonon_percent_of_heat_carrying_phonons_scattering": 22, "tunnelling_percent_of_conductivity": 2}, "structure": {"cell": {"a": 3.427, "c": 11.379}, "sites": [["Lu", "2a", 0, 0, 0], ["Cu", "2c", "1/3", "2/3", 0.25], ["O", "4f", "1/3", "2/3", 0.0905]], "relaxed_in": "r²SCAN", "starting_structure": "a calculated one from the Alexandria database"}, "ground_state": {"method": "r²SCAN", "program": "our DFT code", "energy_above_hull_meV_per_atom": 31, "magnetic_order": "none"}, "notes_on_the_results": {"notes": ["The conductivity would be 31% higher without four-phonon scattering, and 1% lower in the relaxation-time approximation.", "Our own correction for the longest sound waves, which phono3py's mesh samples poorly, gives 11% of the conductivity.", "Tunnelling isn't calculated again for the mean values without four-phonon scattering, with one isotope of each element and in grains, but is held at 0.21 W/(m K).", "By the fitted force constants, the lowest optical mode at Γ is 30 cm⁻¹, moving the atoms mostly perpendicular to c, with 86% of its kinetic energy on Lu and 14% on O; and the lowest mode of the waves that double the cell, at A, is 20 cm⁻¹, moving the atoms mostly perpendicular to c, with 73% of its kinetic energy on Lu, 14% on Cu and 13% on O. Under 40 cm⁻¹ the fit can be off by tens of cm⁻¹, and can hide a weak instability.", "A separate calculation of its harmonic spectrum, by frozen waves, found no imaginary mode at its own wavevectors.", "The remaining notes are on the crystal's structure and ground state.", "An estimate puts this formula's other structure higher. It rests on a stored DFT result in VASP's r²SCAN, shifted by a fit to the scale of our DFT code's r²SCAN. Only the shift depends on a structure that a learned potential relaxed."]}, "run_times": {"this_property": ["Drawing of randomly displaced supercells: 1 s on 4 vCPUs (AMD EPYC).", "Our DFT code, r²SCAN single point, 82 runs: from 8 s (24 atoms, 4 k-points) to 40 s (40 atoms, 12 k-points) on 4 vCPUs (AMD EPYC), summing to 25 min.", "Our DFT code, r²SCAN DFPT permittivity and Born charges with their ground state (8 atoms, 192 k-points, further k-points of its own for the field's response): 21 s on 4 vCPUs (AMD EPYC).", "phono3py and FourPhonon, phonon Boltzmann transport with three-phonon scattering and randomly sampled four-phonon processes, after a fit of force constants to given forces (8 atoms, 1,445 three-phonon q-points): 2.8 min on 16 vCPUs (Intel Xeon).", "Together these used 2.4 vCPU-hours."]}}